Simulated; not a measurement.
{"formula": "Rb5Au2OCl", "space_group": "Immm", "property": "electric field gradients and quadrupole couplings", "method": {"name": "r²SCAN+rVV10", "program": "dft", "known_error": "These runs use's own PAW data, which differ from the ground state's."}, "notes": ["The gradients are for atoms at rest. Vzz is the tensor's principal value of largest size. A coupling is the size of eQVzz/h, for the isotope's tabulated quadrupole moment Q (Stone, IAEA, INDC(NDS)-0833, 2021). A site's number counts its element's sites in the structure's order.", "Spin–orbit coupling is left out, which can move the gradients at and beside Au. In our tests it moved some heavy elements' by next to nothing, and Bi's in Bi₂Se₃ by over half."], "caution": "The crystal's structure or ground state is in some doubt; see the notes after the results.", "structure": {"cell": {"a": 5.257, "b": 7.44, "c": 16.371}, "sites": [["Rb", "2a", 0, 0, 0], ["Rb", "8l", 0, 0.2482, 0.3827], ["Au", "4i", 0, 0, 0.2064], ["O", "2b", 0, 0.5, 0.5], ["Cl", "2d", 0.5, 0, 0.5]], "relaxed_in": "r²SCAN+rVV10", "starting_structure": "a calculated one from the Alexandria database"}, "values": {"sites": {"Rb1": {"Vzz_1e21_V_per_m2": -21.2, "asymmetry": 0.18, "isotope": "87Rb", "quadrupole_coupling_size_MHz": 68.4, "highest_NQR_line_MHz": 34.4}, "Rb2": {"Vzz_1e21_V_per_m2": -8.5, "asymmetry": 0.31, "isotope": "87Rb", "quadrupole_coupling_size_MHz": 27.5, "highest_NQR_line_MHz": 13.9}, "Au": {"Vzz_1e21_V_per_m2": -1.44, "asymmetry": 0.71, "Vzz_axis": "along b", "isotope": "197Au", "quadrupole_coupling_size_MHz": 19.0, "highest_NQR_line_MHz": 10.3}, "O": {"Vzz_1e21_V_per_m2": -2.69, "asymmetry": 0.01, "isotope": "17O", "quadrupole_coupling_size_MHz": 1.66, "highest_NQR_line_MHz": 0.499}, "Cl": {"Vzz_1e21_V_per_m2": 1.55, "asymmetry": 0.21, "isotope": "35Cl", "quadrupole_coupling_size_MHz": 3.07, "highest_NQR_line_MHz": 1.55}}}, "ground_state": {"method": "r²SCAN+rVV10", "program": "dft", "energy_above_hull_meV_per_atom": 84, "magnetic_order": "none"}, "notes_on_the_results": {"notes": ["By Löwdin's projections in the DFT code, Au's d orbitals hold 9.96 electrons, and dxy + dx²−y² − (dxz + dyz)/2 − dz² is 0.00, with z along the axis of Vzz. These counts move charge from anions to cations, so they compare only between sites with like neighbours, and to about 0.03 electron. A positive imbalance makes Vzz more positive, but uneven p orbitals, which aren't counted, often outweigh it.", "The gradient at Au is less sure than the known error says. Those of linear gold(I) were 11 to 38% too small, and those of square-planar gold(III) up to 1.9 mm/s off, most of all where the measured one is near zero.", "The remaining notes are on the crystal's structure and ground state.", "In our tests on compounds of Rh, Ir, Pd, Pt or Au with oxygen or a halogen, so narrow a gap in r²SCAN+rVV10 was typically 45 to 65% narrower than HSE06's, which may itself be too wide."]}, "run_times": {"this_property": ["r²SCAN+rVV10 single point with electric field gradients (9 atoms, 135 k-points): 27 s on 4 vCPUs (Intel Xeon).", "r²SCAN+rVV10 single point (9 atoms, 135 k-points): 30 s on 4 vCPUs (Intel Xeon).", "Together these used 3.8 vCPU-minutes."]}}